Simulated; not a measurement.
{"material": "amorphous B₅₀Al₂₅Zn₂₅ oxide", "family": "silicate glasses and oxynitrides", "design": {"base": "B", "second": "Al", "second_percent": 25, "third": "Zn", "third_percent": 25, "fourth": null, "fourth_percent": 0, "nitrogen": 0}, "nominal_atomic_percent": {"Al": 10.53, "B": 21.05, "O": 57.89, "Zn": 10.53}, "method": "One cell of this glass, which learned potentials quenched from the melt and DFT then relaxed. One cell's values scatter about the glass's. Springs kept the hot anions from pairing. So fast a quench leaves more disorder than a real glass has, and the composition may really crystallise or unmix. VASP then calculated the cells in r²SCAN+rVV10 at one k-point, without spin. A cell counts as relaxed if no force is over 0.15 eV/Å. A learned potential proposes how the ions follow a strain or a field, and directions in which it slides are pinned. That can leave one cell's modulus a fifth too high. The moduli are Voigt's averages, an upper bound. Neighbours are counted within 1.32 times the cation's usual distance to its three nearest anions, and their means are over the cations. The mean bond length averages each kind of bond's median. The formation energy is from the elements' crystals and molecules, whose runs had their own cutoff and k-meshes, with no correction. The electrons' responses are plain r²SCAN's. The spectrum is of independent electrons on a finer mesh, with the empty bands raised by HSE06's shift. Tauc's line is fitted where α is 30,000 to 200,000 per cm, and no gap is given where it ends well below the cells' lowest transitions. The index is at 633 nm, from ε∞ in a finite field, with that spectrum's dispersion.", "check_against_measurements": {"summary": "Against measurements on dense films and bulk glasses of oxides and oxynitrides, this method's mean error, and its root-mean-square error in a change, were: density 1% low and 5% (45 cases); Young's modulus 18% low and 21% (29 cases); index 1% high and 3% (34 cases); dielectric constant κ 3% low and 37% (76 cases); Tauc gap 13% low and 23% (31 cases, and 1 with no value). Over amorphous materials of all sorts, they were 1% high and 2% for 50 bond lengths, and 1% high and 13% for 53 coordination numbers. No formation energy or thermal conductivity was compared.", "properties": {"density": {"bar": "met", "least_change_taken_as_resolved": "12%"}, "Young's modulus": {"bar": "missed, with an error in a change of 21% (23% among films), against a bar of 11% and 64% for predicting no change", "least_change_taken_as_resolved": "26%"}, "refractive index": {"bar": "missed, with an error in a change of 4.1% among films, against a bar of 3.5% and 19% for predicting no change", "least_change_taken_as_resolved": "7%"}, "dielectric constant κ": {"bar": "missed, with an error in a change of 37% (45% among films), against a bar of 15% and 90% for predicting no change", "least_change_taken_as_resolved": "57%"}, "Tauc gap": {"bar": "missed, with an error in a change of 23%, against a bar of 9% and 39% for predicting no change", "least_change_taken_as_resolved": "26%"}, "mean bond length": {"bar": "missed, with an error in a change of 2.7% among films, against a bar of 2% and 22% for predicting no change", "least_change_taken_as_resolved": "4%"}, "mean coordination number": {"bar": "missed, with an error in a change of 13% (15% among films), against a bar of 10% and 69% for predicting no change", "least_change_taken_as_resolved": "17%"}}}, "atoms_in_the_cell": {"Al": 10, "B": 22, "O": 58, "Zn": 10}, "density_g_per_cm3": 2.959, "youngs_modulus_gpa": 62.283, "mean_coordination": 3.738, "mean_bond_length_angstrom": 1.676, "formation_energy_ev_per_atom": -2.505, "static_dielectric_constant": 6.712, "refractive_index": 1.61, "tauc_gap_ev": 5.378, "bulk_modulus_gpa": 39.909, "shear_modulus_gpa": 25.116, "electronic_dielectric_constant": 2.556, "hse06_gap_between_levels_at_gamma_ev": 5.451, "failures": [], "structure_from_the_learned_potential": {"cubic_cell_side_angstrom": 10.539, "positions_angstrom": {"Al": [[5.235, 9.06, 9.382], [0.187, 4.303, 10.187], [6.967, 4.844, 7.613], [7.672, 10.149, 4.477], [0.872, 0.653, 6.7], [2.772, 4.313, 7.536], [6.45, 5.323, 3.264], [0.105, 8.162, 8.865], [0.292, 8.325, 2.511], [8.867, 4.059, 5.419]], "B": [[3.532, 10.508, 0.245], [9.579, 1.069, 8.904], [3.932, 5.583, 1.502], [9.683, 0.383, 2.598], [4.005, 1.222, 2.334], [9.354, 6.109, 7.569], [5.938, 7.873, 4.748], [1.306, 7.294, 4.84], [0.796, 2.736, 4.852], [6.17, 1.331, 6.232], [7.155, 0.415, 8.297], [4.861, 4.803, 5.789], [2.905, 5.555, 9.675], [9.356, 9.267, 6.465], [10.277, 1.706, 0.652], [2.806, 8.246, 3.164], [0.687, 5.458, 6.427], [2.674, 9.637, 8.316], [9.129, 7.767, 0.621], [7.308, 3.795, 1.609], [5.03, 9.625, 3.275], [7.945, 3.879, 9.91]], "O": [[10.301, 6.46, 8.445], [7.652, 3.707, 6.544], [9.193, 4.014, 9.399], [3.709, 5.94, 0.17], [8.436, 0.19, 3.078], [7.493, 5.188, 1.612], [1.111, 4.38, 7.036], [5.209, 5.873, 1.918], [5.327, 4.662, 4.512], [6.118, 9.245, 4.072], [10.028, 1.6, 1.97], [8.415, 0.923, 8.204], [5.237, 7.843, 5.827], [5.779, 7.392, 9.173], [2.449, 7.939, 4.468], [0.212, 1.292, 8.234], [9.314, 8.773, 7.753], [3.098, 2.757, 8.215], [4.626, 9.735, 0.302], [0.716, 2.614, 0.212], [7.142, 1.019, 5.326], [8.358, 8.858, 5.534], [6.858, 4.506, 9.347], [0.121, 10.011, 2.674], [9.788, 5.553, 6.309], [10.189, 8.36, 0.004], [3.303, 5.803, 8.373], [1.543, 1.829, 5.579], [1.802, 4.773, 9.775], [8.017, 6.307, 7.615], [9.317, 7.534, 1.996], [5.038, 0.386, 2.869], [1.447, 6.454, 5.91], [10.28, 10.102, 6.003], [2.703, 0.051, 9.683], [2.441, 0.073, 7.244], [6.703, 6.972, 4.048], [3.967, 9.034, 8.202], [0.126, 7.443, 4.148], [6.731, 3.409, 2.768], [8.005, 7.393, 10.533], [0.01, 4.968, 1.237], [1.974, 8.049, 2.137], [9.999, 2.834, 5.061], [1.61, 8.749, 8.438], [4.088, 8.723, 3.001], [3.018, 4.983, 2.289], [7.703, 3.1, 0.518], [5.046, 1.896, 5.694], [9.568, 0.98, 10.273], [1.423, 3.551, 3.941], [6.814, 9.84, 8.998], [5.478, 5.325, 6.876], [3.234, 0.868, 1.274], [3.566, 4.359, 5.932], [8.412, 5.161, 4.087], [3.975, 2.399, 2.953], [6.161, 1.012, 7.556]], "Zn": [[9.261, 5.565, 2.384], [3.493, 1.605, 6.723], [7.665, 7.981, 8.706], [4.526, 7.175, 7.517], [3.35, 3.961, 3.964], [1.355, 3.984, 2.093], [6.308, 6.263, 0.19], [5.774, 2.21, 3.895], [8.667, 7.065, 4.655], [1.906, 1.803, 9.342]]}}, "structure_relaxed_by_dft": {"cubic_cell_side_angstrom": 10.545, "positions_angstrom": {"Al": [[5.243, 9.053, 9.39], [0.195, 4.314, 10.188], [6.966, 4.838, 7.621], [7.671, 10.164, 4.492], [0.872, 0.656, 6.7], [2.781, 4.326, 7.536], [6.463, 5.324, 3.263], [0.116, 8.158, 8.862], [0.295, 8.332, 2.52], [8.86, 4.053, 5.415]], "B": [[3.527, 10.505, 0.241], [9.596, 1.065, 8.917], [3.928, 5.595, 1.506], [9.694, 0.394, 2.614], [3.994, 1.235, 2.333], [9.358, 6.095, 7.569], [5.941, 7.874, 4.733], [1.3, 7.297, 4.854], [0.793, 2.746, 4.852], [6.177, 1.358, 6.268], [7.155, 0.428, 8.324], [4.868, 4.811, 5.786], [2.91, 5.573, 9.678], [9.362, 9.272, 6.469], [10.299, 1.709, 0.662], [2.807, 8.245, 3.173], [0.68, 5.439, 6.432], [2.682, 9.643, 8.31], [9.136, 7.765, 0.62], [7.321, 3.773, 1.613], [5.032, 9.637, 3.275], [7.954, 3.865, 9.913]], "O": [[10.315, 6.462, 8.431], [7.649, 3.702, 6.545], [9.207, 4.01, 9.405], [3.724, 5.95, 0.166], [8.448, 0.211, 3.105], [7.497, 5.174, 1.615], [1.115, 4.367, 7.045], [5.209, 5.865, 1.929], [5.343, 4.666, 4.511], [6.13, 9.253, 4.061], [10.047, 1.612, 1.981], [8.422, 0.923, 8.237], [5.223, 7.833, 5.803], [5.79, 7.389, 9.171], [2.446, 7.939, 4.48], [0.217, 1.289, 8.236], [9.329, 8.774, 7.757], [3.114, 2.771, 8.214], [4.615, 9.717, 0.305], [0.731, 2.625, 0.221], [7.144, 1.0, 5.373], [8.359, 8.862, 5.541], [6.862, 4.493, 9.353], [0.121, 10.016, 2.682], [9.787, 5.527, 6.311], [10.197, 8.354, 10.537], [3.304, 5.821, 8.37], [1.548, 1.84, 5.584], [1.806, 4.791, 9.779], [8.021, 6.295, 7.629], [9.332, 7.535, 1.998], [5.026, 0.399, 2.885], [1.434, 6.444, 5.915], [10.285, 10.111, 6.006], [2.702, 0.049, 9.68], [2.444, 0.074, 7.236], [6.714, 6.978, 4.033], [3.981, 9.044, 8.2], [0.117, 7.459, 4.162], [6.747, 3.393, 2.779], [8.005, 7.393, 0.0], [0.013, 4.973, 1.233], [1.974, 8.037, 2.145], [9.999, 2.833, 5.064], [1.615, 8.752, 8.432], [4.084, 8.737, 3.017], [2.998, 5.007, 2.289], [7.715, 3.084, 0.517], [5.058, 1.927, 5.714], [9.598, 0.971, 10.29], [1.412, 3.568, 3.939], [6.813, 9.84, 8.996], [5.484, 5.324, 6.882], [3.231, 0.87, 1.266], [3.563, 4.385, 5.926], [8.41, 5.161, 4.087], [3.957, 2.416, 2.946], [6.165, 1.061, 7.602]], "Zn": [[9.27, 5.558, 2.383], [3.47, 1.624, 6.693], [7.682, 7.984, 8.711], [4.528, 7.181, 7.508], [3.338, 3.99, 3.959], [1.358, 3.953, 2.077], [6.306, 6.266, 0.195], [5.759, 2.234, 3.905], [8.676, 7.081, 4.638], [1.924, 1.807, 9.343]]}}, "run_times": ["melt and quench on the learned potential PET-MAD-S 1.6 (with VASP's single points, to correct its pressure), 6 runs (100 to 102 atoms): 5,306 to 8,327 s each on 4 vCPUs (AMD EPYC).", "r²SCAN+rVV10 relaxation in VASP, 6 runs (100 to 102 atoms): 410 to 2,675 s each on 16 vCPUs (AMD EPYC, Intel Xeon).", "r²SCAN response to a field in VASP, 4 runs (100 to 102 atoms): 869 to 1,534 s each on 16 vCPUs (AMD EPYC, Intel Xeon).", "r²SCAN+rVV10 force constants in VASP, 4 runs (100 to 102 atoms): 859 to 1,522 s each on 16 vCPUs (AMD EPYC, Intel Xeon).", "r²SCAN+rVV10 elastic constants in VASP, 6 runs (100 to 102 atoms): 1,603 to 2,456 s each on 16 vCPUs (AMD EPYC, Intel Xeon).", "HSE06 levels in VASP, 4 runs (100 to 102 atoms): 106 to 191 s each on 16 vCPUs (AMD EPYC, Intel Xeon).", "r²SCAN optical spectrum in VASP, 4 runs (100 to 102 atoms): 539 to 960 s each on 16 vCPUs (AMD EPYC, Intel Xeon)."]}